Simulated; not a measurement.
{"formula": "Y6MgTe8", "space_group": "Fm-3m", "property": "plasma frequency and Fermi velocity", "method": {"name": "r²SCAN+rVV10", "program": "The DFT code and BoltzTraP2 26.3.1", "known_error": "In our tests on 28 metals, its plasma frequencies missed the measured ones by 13% in the median and were mostly too high, most of all in the magnets Fe and FeSn, at 1.7 and 2.6 times the measured."}, "notes": ["BoltzTraP2 interpolated the bands from 5456 irreducible k-points. The sums over the Fermi surface are at 300 K, without spin–orbit coupling. The plasma frequency is Drude's, unscreened. All electrons are taken to have one mean free path λ, which isn't calculated. Correlations that make electrons heavier are left out."], "structure": {"cell": {"a": 12.23}, "sites": [["Y", "24d", 0, 0.25, 0.25], ["Mg", "4a", 0, 0, 0], ["Te", "8c", 0.25, 0.25, 0.25], ["Te", "24e", 0.2465, 0, 0]], "relaxed_in": "r²SCAN+rVV10", "starting_structure": "a calculated one from the Alexandria database"}, "values": {"plasma_frequency_eV": 3.92, "rms_fermi_velocity_1e5_m_per_s": 7.77, "resistivity_times_mean_free_path_1e-16_ohm_m2": 25.5}, "ground_state": {"method": "r²SCAN+rVV10", "program": "dft", "energy_above_hull_meV_per_atom": 35, "magnetic_order": "none"}, "notes_on_the_results": {"notes": ["On their own k-mesh, these sums have 0.30 states per eV and atom at the Fermi level."]}, "run_times": {"this_property": ["r²SCAN+rVV10 single point with band energies, 19 runs (15 atoms, 5×5×5 k-mesh): from 11 s (bands at 29 k-points) to 2.2 min (bands at 1,364 k-points) on 16 vCPUs (Intel Xeon), summing to 19 min.", "BoltzTraP2, band interpolation and Boltzmann transport, 7 runs (15 atoms, 6 bands): from 3 s (16 irreducible k-points) to 52 s (2,024 irreducible k-points) on 4 vCPUs (AMD EPYC), summing to 82 s.", "BoltzTraP2, band interpolation and Boltzmann transport (15 atoms, 6 bands, 5,456 irreducible k-points): 5.3 min on 32 vCPUs (Intel Xeon).", "Together these used 8.0 vCPU-hours."]}}